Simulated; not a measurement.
{"film": "TaN", "face": "ε-TaN(10-11)", "precursor": "TaBr5", "co_reactants": ["NH3", "H2"], "about": "A calculated cycle of thermal atomic layer deposition (ALD), in growth on one face of the film itself, so it says nothing of nucleation on another material. Its values are calculated, and use a measurement only where they say so. The precursor and the process may never have been tried, and volatility wasn't calculated. * marks an adsorbed species, (g) a gas and (s) a solid. Formulas show which atoms are joined, and no multiple bonds.", "caveat": "In rev-vdW-DF2's tests of this slab with Cl, CO and an adatom, a finer k-mesh than the energies' moved an energy of adsorption by up to 0.02 eV (0.7%), a wider cell (where the site was the same) by 0.006 eV (0.3%), and more held layers by 0.03 eV (1.1%), where the percentages are of those energies' mean size. Vibrations are taken on a rigid slab, so by the reduced mass the stretch of a bond to one of its N, other than H's, can be a quarter or more too low. The film is taken to be this form of the crystal, though it may grow in another, or be amorphous.", "series": ["Thermal ALD on ε-TaN(10-11) with NH3 and then H2, in which the metal's precursor changes", "Thermal ALD on ε-TaN(10-11) from TaBr5, in which the co-reactant changes", "Thermal ALD from TaBr5 and NH3 and then H2, in which the film or its face changes"], "conditions": "TaBr5 at 10 Pa for 2 s, then NH3 at 100 Pa for 10 s, then H2 at 100 Pa for 10 s, each followed by 5 s in vacuum.", "method": {"slab": "The slab was cut from the crystal at rev-vdW-DF2's lattice (a = 5.210, c = 2.913 Å), and is 9.2 Å thick, with its lowest 58% of atoms held and N outermost. In rev-vdW-DF2 it had the lowest surface energy of 12 endings with the film's own formula, of 4 low-index faces that aren't polar, each in its smallest cell.", "dft": "Plane-wave PAW DFT in our DFT code. Each adsorbed fragment and each step was calculated alone on a slab about 11 to 14 Å wide. Learned potentials proposed poses and paths, and rev-vdW-DF2 gave the structures and the adsorbates' harmonic vibrations. r²SCAN+rVV10, optB88-vdW and RPBE are single points on those. optB88-vdW is close kin to rev-vdW-DF2, so their agreement shows little. RPBE has no dispersion, and can leave a molecule unbound on those structures, which acts as a false barrier to its landing, so its kinetics means little for bulky precursors.", "network": "The steps were listed by rule: the loss of each ligand, the scissions of small fragments, chosen transfers of H and of ligands, and the ways to volatile products. A step outside that list may be faster. A metal complex or silane that any of our cycles doses is taken only in the pose in which it lands, even where a step makes it on the face. Some have a form that is lower by 0.2 to about 2 eV, so such a step can be far too slow. On a nitride the metal can also take one NH3, or a fragment of it, which may have fewer H as ligands leave. It keeps that while its other ligands leave in one assumed order. The metal and its N then join a nitride as at a kink, bare or with one adsorbed O, or in the further run with one halogen, and nitrides can grow in every run. No N bridges two adsorbed metal atoms, and the slab's own N can be bonded to, but leaves only by way of the solid. An amine or a hydrazine gives the metal N only by breaking on the face. For crowding, species with only N, H and the metal count as a co-reactant's, whichever reactant brought their N.", "rates": "Harmonic transition-state theory, on the adsorbates' own modes less a saddle's lowest, with those under 50 cm⁻¹ raised to that, and ideal gases with their full entropy. There's no tunnelling, and equivalent paths count once. Diffusion and a molecule's landing in its adsorbed state are assumed to have no barrier. An atom joins or leaves a solid, with no barrier, as a bare adatom. On a flat face a lone one usually lies well above the solid, so the last ligand may leave more easily at a real step or island. A metal atom can also do so with one of the face's O, as at a kink, and in a further run with one halogen. Either can give etching, which may or may not be real. Where DFT's layers of a compound film's own elements, or of Al or Zn, gather into islands, atoms also pass straight between those and the solids, which can speed etching as well as growth, though a step's values are a lone adatom's. Other atoms first have to leave theirs.", "simulation": "Our own mean-field rate equations, with 15 sites a nm² and nothing fitted to measurements, ran from the clean face for up to 100 cycles. Residues can go on building up for thousands, so even a growth that isn't marked as still changing may later fall, or stop. By-products never return, one with a metal, Si or B but no C or H leaves no faster than its vapour pressure in that functional allows (where it isn't also a reactant, and the calculated solids and 100 Pa of O2 can make it up; RPBE's is often many powers of ten above the others', and can give false etching), and the face keeps its structure. In a cycle, residues stay on top and block the face, and a solid that their chemical potentials favour is only noted. The precursor was also run by itself, on the steps that all its cycles on this face share, and once more with its metal's carbides, nitrides, oxides and phosphides free to grow and one atomic layer of the film within reach. Any carbon of its own can also become graphite, with no barrier, in a third such run, and in no other. In those three its own O, and its N except on a nitride, are crowded as its other fragments are. No other solid has a surface of its own, so the model can miss the growth of an oxide that ends a real window. The cycles ended sooner only where they repeated exactly, or were very slow to integrate. Any others are marked as still changing if their deposit varied by over 5% plus 0.005 atoms a nm² in the last 30, unless they swing. A swing's mean can depend on the time steps. The metal and each calculated compound of the film's two elements can grow, with no barrier to nucleation or to mixing, though a bare metal atom reaches a compound only through its pure solid, and one atomic layer of the earlier film can react in each cycle, or in the whole of a reactant's run by itself. Many windows rest on that depth. Bare foreign adatoms that are under 1e-20 a site name no solid, unless the face also holds islands of them, or bare carbon chains.", "crowding": "A fragment's binding weakens as in DFT's layers of it, or of one with the same two or more atoms other than H, and steeply beyond the densest, which a small cell can make too sharp for a large ligand. Any other, and NH3, is raised by the layer's spreading pressure times its van der Waals footprint, and if it's volatile by at most its binding. Any attraction in DFT's layers is left out, unless single atoms gather into islands. A gas with a calculated vapour pressure counts as volatile above 1e-4 Pa, a sharp switch that can itself start or stop the growth. Only this cycle's own layers lend their curves, so another cycle on this face may crowd the same fragment differently. A molecule that may lie on top of the layer takes almost no room, so one that evaporates slowly can pile up past a layer. A metal complex's saddle is raised as its reactants are, and any other by the mean of its two sides. There are no hydrogen bonds between unlike species, so NH3 and H2O are hindered too much. In 5678 of our rev-vdW-DF2 calculations of a fragment or a saddle in a layer of another, made after this rule was chosen, the mean rise was 0.52 eV, and 0.80 eV by this rule, whose mean error was 0.50 eV (77% of the rises' mean size). 40% of those layers were of O, CO, Cl or F, and 75% on pure metals. A full layer can jam, since a step's products need their whole size in it, which can give a false lack of growth. Growth can be very sensitive to those sizes: making one residue 7% smaller cut one cycle's a hundredfold, and giving fragments that differ only in H their own sizes, in place of one, moved some onsets by over 200 K, in several functionals alike. The model also assumes that H crowds only H, that bare metal atoms crowd only each other, that a co-reactant's own O, N, halogen, Si, B, Al or Zn species crowd only each other (but for O beside a halide or oxide precursor), and that all the rest crowd each other. In DFT's layers those groups do crowd each other. The assumption stands in for a real layer's defects and for reactions on top of it, so the groups' amounts can add up to more than a real face holds. One further run has a single group."}, "checks_against_measurements": ["This model missed our pass mark against published processes (70% of each outcome right, and temperatures within 50 K, better than guessing their median and 75% in order). So did an earlier version, whose cases guided its changes. It ran at its own doses, on flat faces, and is fitted to no case, but wasn't built blind to any. Growth counted, self-limited or not, at any temperature that the paper tried, unless one foreign solid stayed favoured. The figures are rev-vdW-DF2's. Its new cases are too few for a pass. Of 6 processes that grew the metal, it grew it in 3, but all of those are just old cases with one more dose. In 6 that grew an oxide or a nitride, it grew no metal, but nothing else either. For 7 precursors, its temperatures of decomposition were a mean 219 K from the published ones (42% of the absolute temperature; +162 K with its sign), or 120 K (23%; +40 K) if their carbon can become graphite, against 85 K for guessing their median. Many of the published ones are only upper bounds, and one is disputed. On the old cases, which are no test of the changes, it grew the metal in 19 of the 24 that did (RPBE in 4, and rev-vdW-DF2 in 2 if every adsorbate crowds every other), and wrongly in 3 of the 11 that didn't. It was off by 78 K (16%; +58 K) in 18 lowest reported temperatures of growth, against 47 K for guessing, and by 267 K (50%; +255 K) in 8 of decomposition, or 126 K (24%; +37 K) with graphite, against 86 K. Temperatures outside 50 to 650 °C count as those ends, and without graphite 9 of the 15 precursors didn't decompose below 650 °C. Most of the processes that grew the metal burn the ligands of Ru, Rh or Ir, and none confirms the model's growth from a chloride, or of a silicide or an aluminide.", "The model also missed our pass mark on published processes for Co, Cu, Ni, Pt, W and four nitrides, with no silicide or aluminide among them. They were listed beforehand, but the model was then changed after runs on closely related cycles, and a few weren't calculated. In rev-vdW-DF2 it grew the metal in 13 of 15 that did (7 if every adsorbate crowds every other, and 4 in RPBE), though two of those were only a Cu precursor's own decomposition. The count stayed at 13 until more of nitrogen's steps were added, which made it 14, but that came after these results had been seen, so the gain is no test. It grew the metal in just 2 of 12 more that had been set aside as poorer tests. It grew a conducting nitride in 2 of 10 that did, and only from 450 °C. Of 28 that gave an oxide, another nitride or nothing, it wrongly grew the conductor in 11 (4 with that crowding), and nothing in 14. With O₂ or O₃ as the only co-reactant, all 12 processes of Co, Cu, Ni and W really gave oxides, but it gave the metal in 7. It was off by a mean 122 K (23% of the absolute temperature; +89 K with its sign) in 11 lowest reported temperatures of growth, most of all on the nitrides, against 79 K for guessing their median. In 11 temperatures of decomposition, many only bounds and none on Cu or Ni, it was off by 264 K (51%; +264 K), or 135 K (26%; +84 K) with graphite, against 66 K. Those figures count as 650 °C the 2 that didn't grow below that, and the 7 that didn't decompose (1 with graphite).", "Against the tabulated enthalpies of 26 whole reactions of 12 precursors (halides, carbonyls and RuO₄), for each molecule of precursor, the mean absolute error was 1.57 eV (47% of the mean size) in rev-vdW-DF2, 1.59 (47%) in r²SCAN+rVV10, 1.94 (57%) in optB88-vdW and 1.76 (52%) in RPBE. Every one was too far uphill in every method, so the methods' spread doesn't show this error. VASP repeated three of them in all but RPBE, and was a further 0.05 to 0.36 eV uphill (2% to 13% of the error). In rev-vdW-DF2, 93 differences between them of over 0.3 eV (5.1 on average) were 15% off, and 95% had the right sign. So rev-vdW-DF2 missed our pass mark (0.5 eV and 15%). For 3 that burn two precursors' ligands, the mean absolute error was 5.53 eV (8.9% of the mean size) in rev-vdW-DF2, 4.46 (7.1%) in r²SCAN+rVV10, 5.67 (9.1%) in optB88-vdW and 4.88 (7.8%) in RPBE. So rev-vdW-DF2 missed our pass mark (the same).", "Against 15 barriers of small molecules on Ru, Rh, Ir and NiAl, derived from measurements (three are those of functionals that match molecular beams, one of them RPBE), the mean absolute error was 0.41 eV (46% of the mean size) in rev-vdW-DF2, 0.50 (55%) in r²SCAN+rVV10, 0.35 (39%) in optB88-vdW and 0.16 (18%) in RPBE. On average rev-vdW-DF2 put the 7 from the gas 0.56 eV (77%) too low, the 5 splittings on the surface 0.29 eV (31%) too low and the 3 recombinations 0.28 eV (22%) too high. In rev-vdW-DF2, 29 differences between them of over 0.2 eV (0.87 on average) were 58% off, and 86% had the right sign. So rev-vdW-DF2 missed our pass mark (0.2 eV and 25%, with differences under 50% off and 85% right in sign). RPBE met it. Trends between faces are barely tested. No measured case had a halogen, a precursor or a large ligand, or was on Mo or a silicide.", "Against 9 binding energies of H, O and small molecules on Ru, Rh and Ir, derived from measurements, the mean absolute error was 0.33 eV (29% of the mean size) in rev-vdW-DF2, 0.49 (43%) in r²SCAN+rVV10, 0.33 (29%) in optB88-vdW and 0.29 (25%) in RPBE. In rev-vdW-DF2, all of them were too strong. RPBE's error is mostly that of NH₃ and two alkanes, which it binds too weakly or not at all. In rev-vdW-DF2, 7 differences between them of over 0.2 eV (0.61 on average) were 25% off, and 100% had the right sign. So rev-vdW-DF2 missed our pass mark (0.2 eV and 25%, with differences under 50% off and 85% right in sign). Trends between faces are barely tested. No measured case had a halogen, a precursor or a large ligand, or was on Mo or a compound."], "this_network": {"fragments": 59, "steps": {"with a saddle": 89, "with no saddle on their lowest proposed path": 9, "with an estimated top": 30, "dropped, since a fragment of theirs falls apart by itself": 2, "left out for want of a value": 4}, "layers": 7, "left_out": ["Ta(NH2)Br5* + H* → Ta(NH2)Br4* + HBr*", "Ta(NH)Br5* + H* → Ta(NH)Br4* + HBr*", "Ta(NH3)Br4* → Ta(HBr)(NH2)Br3*", "Ta(NH)Br4* → Ta(HBr)NBr3*"]}, "how_steps_are_given": "Each functional's list is the reaction energy and the barrier (electronic, in eV), and log10 of the rate constant per second at 200, 300 and 400 °C. All are for the bare face, and count from reactants that lie apart, so crowding changes them. A rate is the constant times each reactant's coverage, and a landing's is for one site at its dose's pressure. The bonds and the prefactor are rev-vdW-DF2's, and the prefactor goes with the electronic barrier at 300 °C. The lists of fastest steps rank only scissions, chosen transfers and desorption, and not additions or most other reverse steps, which may be faster.", "cycle": {"simulation": "rev-vdW-DF2's at 400 °C", "outcome": "etching; a dose converts or removes nearly all of the main solid within reach, so the amounts may depend on that assumed depth", "route": "A closed route for one unit of film, which doesn't run at any useful rate. It's pieced together from the commonest steps in any of that simulation's cycles, with a preference for taking up a co-reactant and for ordinary by-products.", "net": {"reaction": "TaBr5(g) + H2(g) + NH3(g) → TaN(s) + 5 HBr(g)", "electronic energy, and free energy at 200, 300 and 400 °C with each gas at 1 bar, in eV": {"rev-vdW-DF2": [2.13, 0.58, 0.33, 0.08], "r²SCAN+rVV10": [2.29, 0.74, 0.49, 0.25], "optB88-vdW": [2.39, 0.83, 0.59, 0.34], "RPBE": [2.55, 1.0, 0.75, 0.51]}, "agreement": "The functionals agree on the sign at 300 °C, where they differ by up to 0.42 eV, or 78% of its mean size."}, "doses": [{"dose": "TaBr5", "sum": "2/3 TaN(s) + TaBr5(g) + N* → 5/3 TaNBr3*", "steps": [{"step": "TaBr5(g) → TaBr3* + 2 Br*", "note": "No minimum was found for TaBr5*, whose pieces stand for it.", "rev-vdW-DF2": [-7.22, 0.0, 3.5, 3.5, 3.4], "r²SCAN+rVV10": [-7.85, 0.0, 3.5, 3.5, 3.4], "optB88-vdW": [-7.26, 0.0, 3.5, 3.5, 3.4], "RPBE": [-4.98, 0.0, 3.5, 3.5, 3.4]}, {"step": "TaBr3* + N* → TaNBr3*", "rev-vdW-DF2": [-0.87, 0.83, 3.9, 5.5, 6.6], "r²SCAN+rVV10": [-0.95, 0.91, 3.1, 4.8, 6.0], "optB88-vdW": [-0.91, 0.8, 4.3, 5.8, 6.8], "RPBE": [-1.14, 0.61, 6.3, 7.4, 8.2], "bonds_at_the_saddle": "Ta–N 3.47 Å", "log10_prefactor": 12.8}, {"step": "TaN(s) → TaN*, as at a kink, with no saddle by assumption", "times": "2/3", "reaction_energy_eV": {"rev-vdW-DF2": 1.39, "r²SCAN+rVV10": 1.53, "optB88-vdW": 1.29, "RPBE": 1.14}}, {"step": "TaN* + Br* → TaNBr*", "times": "2/3", "rev-vdW-DF2": [-0.06, 0.32, 9.0, 9.6, 10.0], "r²SCAN+rVV10": [-0.09, 0.28, 9.3, 9.9, 10.2], "optB88-vdW": [0.01, 0.32, 9.0, 9.6, 10.0], "RPBE": [-0.23, 0.24, 9.8, 10.3, 10.6], "bonds_at_the_saddle": "Ta–Br 3.33 Å", "log10_prefactor": 12.4}, {"step": "TaNBr* + Br* → TaNBr2*", "times": "2/3", "rev-vdW-DF2": [0.16, 0.46, 7.4, 8.2, 8.8], "r²SCAN+rVV10": [0.12, 0.46, 7.4, 8.3, 8.9], "optB88-vdW": [0.1, 0.48, 7.2, 8.1, 8.7], "RPBE": [0.14, 0.53, 6.7, 7.7, 8.3], "bonds_at_the_saddle": "Ta–Br 3.12 Å", "log10_prefactor": 12.3}, {"step": "TaNBr2* + Br* → TaNBr3*", "times": "2/3", "note": "Its lowest proposed path had no saddle. Any further barrier is the height of a pose on that path over the lowest one.", "rev-vdW-DF2": [0.64, 0.64, 5.9, 7.2, 8.1], "r²SCAN+rVV10": [0.75, 0.75, 4.8, 6.3, 7.3], "optB88-vdW": [0.66, 0.66, 5.8, 7.1, 8.0], "RPBE": [0.63, 0.63, 6.1, 7.3, 8.2], "log10_prefactor": 12.9}]}, {"dose": "NH3", "sum": "NH3(g) → 3/2 H2(g) + N*", "steps": [{"step": "NH3(g) → NH3*", "rev-vdW-DF2": [-1.69, 0.0, 5.3, 5.2, 5.2], "r²SCAN+rVV10": [-1.84, 0.0, 5.3, 5.2, 5.2], "optB88-vdW": [-1.72, 0.0, 5.3, 5.2, 5.2], "RPBE": [-1.22, 0.0, 5.3, 5.2, 5.2]}, {"step": "NH3* → NH2* + H*", "rev-vdW-DF2": [-1.23, 0.82, 5.1, 6.3, 7.1], "r²SCAN+rVV10": [-1.3, 0.83, 4.9, 6.1, 7.0], "optB88-vdW": [-1.26, 0.85, 4.7, 6.0, 6.9], "RPBE": [-1.04, 0.94, 3.7, 5.2, 6.2], "bonds_at_the_saddle": "N–H 1.40 Å", "log10_prefactor": 13.4}, {"step": "NH2* → NH* + H*", "rev-vdW-DF2": [-0.64, 1.0, 4.3, 5.8, 6.9], "r²SCAN+rVV10": [-0.66, 1.03, 3.9, 5.5, 6.7], "optB88-vdW": [-0.66, 1.06, 3.6, 5.3, 6.5], "RPBE": [-0.55, 1.1, 3.2, 4.9, 6.2], "bonds_at_the_saddle": "N–H 1.44 Å", "log10_prefactor": 14.6}, {"step": "NH* → H* + N*", "rev-vdW-DF2": [-0.04, 1.58, -2.6, 0.1, 2.0], "r²SCAN+rVV10": [-0.03, 1.64, -3.1, -0.3, 1.6], "optB88-vdW": [-0.07, 1.62, -3.0, -0.2, 1.8], "RPBE": [-0.02, 1.62, -2.9, -0.2, 1.8], "bonds_at_the_saddle": "N–H 1.46 Å", "log10_prefactor": 14.1}, {"step": "2 H* → H2(g)", "times": "3/2", "note": "No minimum was found for H2*, whose pieces stand for it.", "rev-vdW-DF2": [1.92, 1.92, -4.5, -1.0, 1.4], "r²SCAN+rVV10": [2.09, 2.09, -6.3, -2.5, 0.2], "optB88-vdW": [1.9, 1.9, -4.3, -0.9, 1.6], "RPBE": [1.61, 1.61, -1.2, 1.7, 3.8], "log10_prefactor": 15.9}]}, {"dose": "H2", "sum": "5/3 TaNBr3* + 5/2 H2(g) → 5/3 TaN(s) + 5 HBr(g)", "steps": [{"step": "TaNBr3* → TaNBr2* + Br*", "times": "5/3", "note": "Its lowest proposed path had no saddle. Any further barrier is the height of a pose on that path over the lowest one.", "rev-vdW-DF2": [-0.64, 0.0, 13.0, 13.1, 13.1], "r²SCAN+rVV10": [-0.75, 0.0, 13.0, 13.1, 13.1], "optB88-vdW": [-0.66, 0.0, 13.0, 13.1, 13.1], "RPBE": [-0.63, 0.0, 13.0, 13.1, 13.1], "log10_prefactor": 13.1}, {"step": "TaNBr2* → TaNBr* + Br*", "times": "5/3", "rev-vdW-DF2": [-0.16, 0.3, 9.1, 9.6, 10.0], "r²SCAN+rVV10": [-0.12, 0.33, 8.8, 9.4, 9.8], "optB88-vdW": [-0.1, 0.38, 8.3, 9.0, 9.5], "RPBE": [-0.14, 0.38, 8.3, 9.0, 9.4], "bonds_at_the_saddle": "Ta–Br 3.12 Å", "log10_prefactor": 12.3}, {"step": "TaNBr* → TaN* + Br*", "times": "5/3", "rev-vdW-DF2": [0.06, 0.38, 8.3, 9.0, 9.5], "r²SCAN+rVV10": [0.09, 0.37, 8.4, 9.1, 9.6], "optB88-vdW": [-0.01, 0.3, 9.1, 9.7, 10.1], "RPBE": [0.23, 0.47, 7.4, 8.2, 8.8], "bonds_at_the_saddle": "Ta–Br 3.33 Å", "log10_prefactor": 12.4}, {"step": "H2(g) → 2 H*", "times": "5/2", "note": "No minimum was found for H2*, whose pieces stand for it.", "rev-vdW-DF2": [-1.92, 0.0, 5.8, 5.7, 5.7], "r²SCAN+rVV10": [-2.09, 0.0, 5.8, 5.7, 5.7], "optB88-vdW": [-1.9, 0.0, 5.8, 5.7, 5.7], "RPBE": [-1.61, 0.0, 5.8, 5.7, 5.7]}, {"step": "TaN* → TaN(s), as at a kink, with no saddle by assumption", "times": "5/3", "reaction_energy_eV": {"rev-vdW-DF2": -1.39, "r²SCAN+rVV10": -1.53, "optB88-vdW": -1.29, "RPBE": -1.14}}, {"step": "Br* + H* → HBr*", "times": "5", "rev-vdW-DF2": [2.73, 2.85, -16.5, -11.2, -7.5], "r²SCAN+rVV10": [2.93, 3.04, -18.6, -12.9, -8.9], "optB88-vdW": [2.76, 2.89, -16.9, -11.5, -7.8], "RPBE": [2.65, 2.71, -15.0, -9.9, -6.4], "bonds_at_the_saddle": "Br–H 1.48 Å", "log10_prefactor": 13.9}, {"step": "HBr* → HBr(g)", "times": "5", "rev-vdW-DF2": [0.85, 0.85, 6.2, 7.7, 8.7], "r²SCAN+rVV10": [0.94, 0.94, 5.3, 6.9, 8.0], "optB88-vdW": [0.88, 0.88, 5.9, 7.4, 8.4], "RPBE": [0.31, 0.31, 11.9, 12.4, 12.7], "log10_prefactor": 15.1}]}]}, "competing_reactions": {"fastest_steps_of_each_reactant_and_ligand": {"NH3*": [{"step": "NH3* + N* → NH2* + NH*", "rev-vdW-DF2": [-1.19, 0.25, 10.9, 11.1, 11.2], "r²SCAN+rVV10": [-1.27, 0.26, 10.7, 11.0, 11.1], "optB88-vdW": [-1.19, 0.29, 10.4, 10.7, 10.9], "RPBE": [-1.02, 0.39, 9.4, 9.8, 10.2], "bonds_at_the_saddle": "N–H 1.34 Å, N–H 1.34 Å", "log10_prefactor": 13.2}, {"step": "NH3* + NH* → 2 NH2*", "rev-vdW-DF2": [-0.59, 0.72, 5.4, 6.5, 7.2], "r²SCAN+rVV10": [-0.64, 0.74, 5.2, 6.3, 7.1], "optB88-vdW": [-0.6, 0.77, 4.8, 6.0, 6.9], "RPBE": [-0.49, 0.88, 3.7, 5.1, 6.1], "bonds_at_the_saddle": "N–H 1.34 Å, H–N 1.35 Å", "log10_prefactor": 12.8}, {"step": "NH3* → NH2* + H*", "values": "as above"}, {"step": "NH3* → NH3(g)", "rev-vdW-DF2": [1.69, 1.69, -1.3, 1.6, 3.6], "r²SCAN+rVV10": [1.84, 1.84, -3.0, 0.2, 2.5], "optB88-vdW": [1.72, 1.72, -1.6, 1.3, 3.4], "RPBE": [1.22, 1.22, 3.7, 5.7, 7.1], "log10_prefactor": 16.4}]}, "the_precursor_alone": {"about": "One dose and purge of the precursor on the clean face at 400 °C, in rev-vdW-DF2's simulation.", "gases_given_off_less_taken_up_per_nm2": {"TaBr4(g)": 12, "TaBr5(g)": -11}, "left_on_each_nm2": {"Br*": 3.1, "TaNBr3*": 1.3, "N*": 1.0}, "doubt": "For its gases to leave at 400 °C, the model's crowding has to weaken their binding: TaBr4's by at least 2.8 eV. On a real face they may stay, or react in another way.", "one_of_its_routes": "TaBr5(g) → TaBr4(g) + Br*", "steps": [{"step": "TaBr5(g) → TaBr3* + 2 Br*", "values": "as above"}, {"step": "TaBr3* + Br* → TaBr4*", "rev-vdW-DF2": [0.76, 0.95, 2.3, 4.0, 5.3], "r²SCAN+rVV10": [0.8, 0.99, 1.9, 3.7, 5.0], "optB88-vdW": [0.74, 0.99, 1.9, 3.7, 5.0], "RPBE": [0.64, 0.97, 2.1, 3.9, 5.2], "bonds_at_the_saddle": "Ta–Br 3.13 Å", "log10_prefactor": 12.4}, {"step": "TaBr4* → TaBr4(g)", "rev-vdW-DF2": [5.45, 5.45, -38.5, -28.6, -21.6], "r²SCAN+rVV10": [5.73, 5.73, -41.5, -31.1, -23.8], "optB88-vdW": [5.45, 5.45, -38.6, -28.6, -21.7], "RPBE": [3.45, 3.45, -17.2, -11.0, -6.7], "log10_prefactor": 19.3}]}, "by_thermodynamics": {"about": "Each reactant's most favourable overall reaction by itself or with the film, whatever its rate, among the calculated solids and this network's gases, by rev-vdW-DF2's free energy at 300 °C.", "TaBr5": "none", "NH3": {"reaction": "5 TaN(s) + NH3(g) → Ta5N6(s) + 3/2 H2(g)", "electronic energy, and free energy at 200, 300 and 400 °C with each gas at 1 bar, in eV": {"rev-vdW-DF2": [-0.01, -0.57, -0.62, -0.67], "r²SCAN+rVV10": [0.12, -0.44, -0.49, -0.54], "optB88-vdW": [-0.15, -0.71, -0.76, -0.81], "RPBE": [0.42, -0.15, -0.19, -0.25]}, "agreement": "The functionals agree on the sign at 300 °C, where they differ by up to 0.57 eV, or 111% of its mean size."}, "H2": "none"}, "decomposition_in_the_gas": {"method": "Single points in Gaussian bases in our DFT code, on PBE0-D3(BJ) structures, for the single steps that a search with the learned potential OrbMol-v2 found likeliest. Saddles have transition-state theory's rates, and bonds that break without one a ceiling, from rejoining at every collision. The rates are for 10 Pa of the vapour in 100 Pa of N2, and are forward ones alone, so less is lost where the products rejoin. Surfaces, chains and routes of several steps aren't counted, and can be far faster. Against 5 measured rates of silanes' and aluminium alkyls' eliminations at high pressure, the rates were off by a mean factor of 18.1 in ωB97M-V, 19.8 in PBE0-D3(BJ) and 86.0 in r²SCAN-D4. As free-energy barriers, in ωB97M-V, 8 differences between them of over 0.2 eV (0.68 on average) were 29% off, and 100% had the right sign. So ωB97M-V missed our pass mark (tenfold, with differences under 50% off and 85% right in sign). No transition metal's rate was checked, nor the slowing at low pressure. These rates aren't in the simulation.", "TaBr5": {"fastest_at_400_°C": "TaBr5 → TaBr4 + Br", "log10 of a ceiling on the calculated channels' forward rate per second at 200, 300 and 400 °C": {"ωB97M-V": [-10.3, -5.7, -2.6], "PBE0-D3(BJ)": [-13.0, -7.9, -4.4], "r²SCAN-D4": [-14.1, -8.8, -5.1], "ωB97M(2)": [-13.2, -8.0, -4.5], "CCSD(T)": [-12.8, -7.7, -4.2]}}, "NH3": {"fastest_at_400_°C": "NH3 → NH2 + H", "log10 of a ceiling on the calculated channels' forward rate per second at 200, 300 and 400 °C": {"ωB97M-V": [-38.2, -29.6, -23.6], "PBE0-D3(BJ)": [-36.8, -28.6, -22.7], "r²SCAN-D4": [-36.3, -28.1, -22.3], "ωB97M(2)": [-38.4, -29.8, -23.8], "CCSD(T)": [-37.9, -29.4, -23.5]}}, "H2": {"fastest_at_400_°C": "H2 → 2 H", "log10 of a ceiling on the calculated channels' forward rate per second at 200, 300 and 400 °C": {"ωB97M-V": [-39.8, -31.6, -25.8], "PBE0-D3(BJ)": [-38.0, -30.1, -24.5], "r²SCAN-D4": [-39.4, -31.3, -25.6], "ωB97M(2)": [-39.8, -31.6, -25.8], "CCSD(T)": [-40.2, -31.9, -26.1]}}}}, "simulated_growth": {"about": "Simulated every 25 °C. Growth is the metal's atoms a nm² in the last cycle, and counts from 0.15. It's unlimited, as in chemical vapour deposition, if it's over 30 or if a dose of the precursor by itself still deposits over a quarter as much after 200 to 1,900 s of it, on the shared steps, which lack any traps or routes that this cycle's add. That deposit may then still be changing, by tenfold or more. What one reactant deposits otherwise is named at about that share, and etching is a net loss of the metal. Such rates assume an endless supply of gas. Self-limited growth needn't be saturated, since the cycle may clear the residues that stop a reactant by itself. A window is where growth is self-limited, the metal's share of the deposit is within 9 at.% of the film's, the precursor doesn't go on depositing with its residues, and no foreign solid is named. One is named only if it's favoured at the end of every dose (in unlimited growth, of the precursor's), among the elements and the incomplete set of compounds, nearly all binary, that were calculated. The face also has to hold over one atom a nm² of each of its foreign elements, even if only in whole ligands, so a solid may be favoured within a window too. Of several, the one that gains most for each of its atoms is named, though another may be more stable. Wherever growth passed those tests as self-limited, up to five cycles were also run with the precursor's dose 100 times as long, and likewise with that of any co-reactant with Al or Zn. The precursor's part of a deposit is its metal, and that co-reactant's is all the rest. Unless that part was then under 4.5 atoms a nm², or under 7.5 times the usual growth, whole runs followed with the dose 10 and 100 times as long, and one that swings gives its mean. A rise from one length to the next is steep if each usual dose's length adds over 0.15 atoms a nm², and over a quarter of the usual growth. Growth doesn't count as self-limited where that part passes 45 atoms a nm² (80 for the precursor on a metal, with a co-reactant of Si or B, or with one of Al or Zn where the precursor alone deposits under 0.15) with or after a steep rise, even if it then levels off. Where the hundredfold dose gave under 45, but over 13.5 and over 22.5 times the usual growth, a dose 1,000 times as long was run too, which counts only if its own rise is steep. All those runs start from the clean face, which a longer dose can poison sooner, so a rise can be missed. The amounts are given up to 400 °C, and not for the further runs. All four functionals put every checked deposition from a halide, a carbonyl or RuO4 too far uphill, by about half of its enthalpy's mean size, so a lack of growth, or etching, may be false even where they agree.", "doubt": "On a nitride the model has only some of the states through which a real cycle may run, and the metal has to lose its halogens and organic ligands before it joins the film. That can decide the outcome, so a lack of growth may be false. In rev-vdW-DF2 at 275 to 400 °C a dose converts or removes nearly all of the main solid in the one layer within reach, so with a deeper reach it might go on.", "rev-vdW-DF2": {"outcomes": {"50 to 250 °C": "no growth of TaN", "275 to 375 °C": "no growth of TaN; a dose converts or removes nearly all of the main solid within reach, so the amounts may depend on that assumed depth", "400 to 650 °C": "etching; a dose converts or removes nearly all of the main solid within reach, so the amounts may depend on that assumed depth"}, "°C": [100, 150, 200, 250, 300, 350, 400], "Ta in a cycle": [0, 0, 0, 0, -0.0055, -0.022, -0.31], "N in a cycle": [0, 0, 0, 0, -0.0055, -0.022, -0.31], "Ta from the precursor alone": [0, 0, 0, 0, -0.023, -0.19, "etches all within reach"], "still_changing_in_the_last_cycle": "75 °C", "at_375_°C_where_the_cycles_give_no_growth": {"left_on_each_nm2": {"N*": 3.6, "TaNBr3*": 2.2, "Br*": 1.4, "H*": 0.21}}}, "r²SCAN+rVV10": {"outcomes": {"50 to 325 °C": "no growth of TaN", "350 to 375 °C": "no growth of TaN; a dose converts or removes nearly all of the main solid within reach, so the amounts may depend on that assumed depth", "400 to 650 °C": "etching; a dose converts or removes nearly all of the main solid within reach, so the amounts may depend on that assumed depth"}, "°C": [100, 150, 200, 250, 300, 350, 400], "Ta in a cycle": [0, 0, 0, 0, 0, -0.0099, -0.18], "N in a cycle": [0.033, 0, 0, 0, 0, -0.0099, -0.18], "Ta from the precursor alone": [0, 0, 0, 0, 0, -0.037, -0.22], "at_375_°C_where_the_cycles_give_no_growth": {"left_on_each_nm2": {"N*": 3.5, "TaNBr3*": 2.4, "H*": 1.9, "Br*": 1.1}}}, "optB88-vdW": {"outcomes": {"50 to 325 °C": "no growth of TaN", "350 to 425 °C": "no growth of TaN; a dose converts or removes nearly all of the main solid within reach, so the amounts may depend on that assumed depth", "450 to 650 °C": "etching; a dose converts or removes nearly all of the main solid within reach, so the amounts may depend on that assumed depth"}, "°C": [100, 150, 200, 250, 300, 350, 400], "Ta in a cycle": [0, 0, 0, 0, 0, 0, -0.017], "N in a cycle": [0, 0, 0, 0, 0, 0, -0.017], "Ta from the precursor alone": [0, 0, 0, 0, -0.23, 0, "etches all within reach"], "still_changing_in_the_last_cycle": "325 °C", "at_400_°C_where_the_cycles_give_no_growth": {"left_on_each_nm2": {"N*": 3.6, "TaNBr3*": 2.5, "Br*": 0.77}}}, "RPBE": {"outcomes": {"50 to 300 °C": "no growth of TaN", "325 to 350 °C": "no growth of TaN; a dose converts or removes nearly all of the main solid within reach, so the amounts may depend on that assumed depth", "375 to 650 °C": "etching; a dose converts or removes nearly all of the main solid within reach, so the amounts may depend on that assumed depth"}, "°C": [100, 150, 200, 250, 300, 350, 400], "Ta in a cycle": [0, 0, 0, 0, 0, -0.028, -0.91], "N in a cycle": [0, 0.018, 0, 0, 0, -0.028, -0.91], "Ta from the precursor alone": [0, -0.0085, 0, 0, -0.061, 0, "etches all within reach"], "at_350_°C_where_the_cycles_give_no_growth": {"left_on_each_nm2": {"N*": 3.6, "TaNBr3*": 2.5, "Br*": 0.48}}}, "rev-vdW-DF2, if every adsorbate crowds every other": {"50 to 525 °C": "no growth of TaN", "550 to 650 °C": "self-limited growth; a dose converts or removes nearly all of the main solid within reach, so the amounts may depend on that assumed depth"}, "rev-vdW-DF2, if a metal atom can join or leave the film with one halogen, as at a kink": {"50 to 250 °C": "no growth of TaN", "275 °C": "no growth of TaN; a dose converts or removes nearly all of the main solid within reach, so the amounts may depend on that assumed depth", "300 °C": "no growth of TaN", "325 to 375 °C": "no growth of TaN; a dose converts or removes nearly all of the main solid within reach, so the amounts may depend on that assumed depth", "400 to 650 °C": "etching; a dose converts or removes nearly all of the main solid within reach, so the amounts may depend on that assumed depth"}}, "one_simulated_cycle": {"about": "Cycle 13 of rev-vdW-DF2's simulation at 400 °C, on each nm². Only the largest amounts are given.", "doses": [{"dose": "TaBr5", "gases_given_off_less_taken_up": {"TaBr4(g)": 1.6, "TaBr5(g)": -1.3, "N2(g)": 0.082, "H2(g)": 0.02, "Br2(g)": 0.0058}, "left_after_its_purge": {"N*": 3.6, "TaNBr3*": 2.1, "Br*": 1.6}, "change_in_solids": {"TaN(s)": -0.97, "Ta5N6(s)": 0.1}}, {"dose": "NH3", "gases_given_off_less_taken_up": {"H2(g)": 3900, "NH3(g)": -2600, "N2(g)": 1300, "HBr(g)": 0.0074}, "left_after_its_purge": {"N*": 3.6, "TaNBr3*": 2.1, "Br*": 1.6, "H*": 0.065}, "change_in_solids": {"TaN(s)": -2.9, "Ta5N6(s)": 0.53, "Ta4N5(s)": 0.044}}, {"dose": "H2", "gases_given_off_less_taken_up": {"H2(g)": -1.1, "NH3(g)": 0.72, "N2(g)": 0.021, "HBr(g)": 0.011}, "left_after_its_purge": {"N*": 3.6, "TaNBr3*": 2.1, "Br*": 1.6, "H*": 0.065}, "change_in_solids": {"TaN(s)": 3.5, "Ta5N6(s)": -0.64, "Ta4N5(s)": -0.064, "Ta3N5(s)": -0.023}}]}, "simulated_window_up_to_400_°C": {"rev-vdW-DF2": "none", "r²SCAN+rVV10": "none", "optB88-vdW": "none", "RPBE": "none", "agreement": "No functional has one.", "rev-vdW-DF2, if every adsorbate crowds every other": "none", "rev-vdW-DF2, if the steps whose tops weren't found have no barrier": "none", "rev-vdW-DF2, if a metal atom can join or leave the film with one halogen, as at a kink": "none"}}